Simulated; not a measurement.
{"formula": "Np2Mo3Si4", "space_group": "P2_1/c", "property": "magnetic ground state among collinear orders", "method": {"name": "r²SCAN", "program": "dft", "known_error": "On compounds of Ce, Yb and the actinides in our tests, it told rightly whether a magnet has a net moment or is an antiferromagnet in 29 of 41, and gave moments to 30 of 43 that have no magnetic order."}, "notes": ["The moments are spins alone, and a site's is that within a sphere whose radius is about 0.4 of its atom's shortest bond.", "A label such as Mo1 counts that element's sites, in the structure's order.", "The values with spin–orbit coupling rest on a further run, with no atom moved and the spins started along c. All the others leave it out.", "The polarisation is averaged over about 0.1 eV.", "A partly filled 5f shell has several states in r²SCAN, and a calculation can end in one that is up to 0.1 eV per atom above the lowest, with another gap and another ranking of the magnetic orders. In our tests, r²SCAN's volumes for metals with moments on uranium, plutonium or americium ran from 6% too small to 15% too large.", "The moments on neptunium are the spins alone, without the orbital moment, which opposes the spin and is usually as large or larger. The real moments on neptunium, and their order, may be quite different, and in many such metals they vanish.", "The fillings of the 5f orbitals in these states weren't compared, so some of the difference between them may not be a coupling of the spins.", "DFT can miss strong correlation in the 5f bands of neptunium, so the real states at the Fermi level may be quite different.", "r²SCAN can give a metal moments that are too large, or that the real one lacks, and can choose the wrong order."], "caution": "Some of these results are doubtful; see the notes after them.", "values": {"magnetic_order": "ferrimagnetic", "kind_of_order_is_decided_in_this_method": true, "net_moment_μB_per_formula_unit": 6.86, "magnetisation_T": 0.52, "site_moments_μB": {"Np": 3.39, "Mo1": -0.51, "Mo2": -0.17}, "spin_polarisation_at_fermi_level_percent": 5, "with_spin_orbit": {"sizes_of_spin_moments_μB": {"Np": 3.18, "Mo": {"from": 0.16, "to": 0.5}}, "net_spin_moment_μB_per_formula_unit": 6.45}, "without_it_on_the_same_k_points": {"sizes_of_spin_moments_μB": {"Np": 3.39, "Mo": {"from": 0.16, "to": 0.5}}, "net_spin_moment_μB_per_formula_unit": 6.88}, "list_of_orders": [{"order": "parallel spins on Np with Mo1 opposed", "energy_meV_per_magnetic_atom": 0}, {"order": "spins opposed in none of the Np–Np pairs at 3.32 Å, half at 3.60 Å and all at 5.19 Å", "energy_meV_per_magnetic_atom": 24}, {"order": "spins opposed in none of the Np–Np pairs at 3.32 Å, half at 3.60 Å and half at 5.19 Å", "energy_meV_per_magnetic_atom": 28}, {"order": "spins opposed in none of the Np–Np pairs at 3.32 Å, all at 3.60 Å and all at 5.19 Å", "energy_meV_per_magnetic_atom": 34}, {"order": "spins opposed in all of the Np–Np pairs at 3.32 Å, all at 3.60 Å and none at 5.19 Å", "energy_meV_per_magnetic_atom": 43}]}, "structure": {"cell": {"a": 6.901, "b": 6.919, "c": 6.794, "beta": 109.46}, "sites": [["Np", "4e", 0.3139, 0.1637, 0.4404], ["Mo", "2a", 0, 0, 0], ["Mo", "4e", 0.2506, 0.6671, 0.2472], ["Si", "4e", 0.0015, 0.6324, 0.8686], ["Si", "4e", 0.4082, 0.5447, 0.6241]], "relaxed_in": "r²SCAN", "starting_structure": "a calculated one from the Materials Project"}, "ground_state": {"method": "r²SCAN", "program": "dft", "energy_above_hull_meV_per_atom": 0}, "notes_on_the_results": {"notes": ["By their coarse meshes of k-points, the list's energies can be several meV off.", "This is the lowest state found from 15 collinear starts. The list's distances and energies, per Np, are from rougher runs with fewer k-points, on the structure relaxed from parallel spins. With the two compared states relaxed and with the full k-points, the best other state whose large spins aren't parallel lies 24 meV per Np higher. The list leaves out further states, from +36 up."]}}